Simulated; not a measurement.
{"formula": "MgPd2Al2", "space_group": "P4/mbm", "property": "orbital make-up of the electronic states", "method": {"name": "r²SCAN, with Löwdin's projections of the states", "program": "our DFT code", "known_error": "In our tests on 61 crystals, our DFT code and VASP agreed within 0.05 eV on a centre and 1 point on a share nine times in ten, but another choice of orbitals often changes a share by 10 to 60% of itself, and typically moves a centre by 0.1 eV, or by 0.3 for an early metal's d and 0.7 for a metal's p."}, "notes": ["Our DFT code projects the states on free atoms' orbitals, made orthogonal by Löwdin's method, and our own script averages over energy, so counts and shares are approximate.", "A shell's centre is the mean energy of the middle 80% of its filled states, over all its element's atoms, and its marks are the means around their 10% and 90% points. Its count includes its share of the bonds, so a formally empty shell has one too.", "Energies are from the Fermi level, and states are counted down to −12 eV, or −17 for Al 3p. A shell may have gaps between its marks, so its centre is a mean and needn't be a level. Weight in a distant band can pull a mark far out, and the centre too.", "Densities of states are of both spins, and are converged to about 5%, except beside narrow peaks and in dips. Those at the Fermi level are averaged over about 0.1 eV, so beside a steep edge they take in its tail.", "The rest of the states lies in shells that aren't named, such as most elements' outer s, or in no orbital, as between the atoms. Most metals' empty p shells aren't projected on, so their neighbours' counts and shares take in part of that weight."], "caution": "The crystal's structure or ground state is in some doubt; see the notes after the results.", "values": {"filled_shells": {"Pd 4d": {"electrons_per_atom": 9.4, "centre_eV": -4.14, "lower_mark_eV": -5.7, "upper_mark_eV": -2.6}, "Al 3p": {"electrons_per_atom": 2.5, "centre_eV": -3.94, "lower_mark_eV": -7.5, "upper_mark_eV": -0.8}}, "states_at_the_fermi_level_per_eV_per_atom": 0.23, "mean_states_per_eV_per_atom_in_ranges_from_the_fermi_level": {"−1.5 to 0 eV": 0.29, "−0.3 to 0 eV": 0.23, "0 to 0.3 eV": 0.23, "0 to 1.5 eV": 0.22}, "shares_at_the_fermi_level_percent": {"Al 3p": 46, "Pd 4d": 24, "the rest": 30}, "states_at_the_fermi_level_per_eV_per_atom_of_its_element": {"Pd 4d": 0.14, "Al 3p": 0.27}}, "structure": {"cell": {"a": 7.319, "c": 2.909}, "sites": [["Mg", "2a", 0, 0, 0], ["Pd", "4h", 0.1656, 0.6656, 0.5], ["Al", "4g", 0.3692, 0.8692, 0]], "relaxed_in": "r²SCAN", "starting_structure": "a calculated one from the Alexandria database"}, "ground_state": {"method": "r²SCAN", "program": "our DFT code", "energy_above_hull_meV_per_atom": 49, "magnetic_order": "none"}, "notes_on_the_results": {"notes": ["Within 1.5 eV of the Fermi level the density of states, per eV and atom and averaged over about 0.1 eV, is highest (0.36) at −0.65 eV. Within 1.5 eV of the Fermi level it is lowest (0.18) at +0.55 eV.", "The remaining notes are on the crystal's structure and ground state.", "Another structure of this formula, one from Alexandria in space group P4/mbm too but with its atoms arranged differently, lies 13 meV per atom below the crystal."]}, "run_times": {"this_property": ["Our DFT code, r²SCAN single point with density of states (10 atoms, 300 k-points, 1,782-point k-mesh for the density of states): 16 s on 16 vCPUs (Intel Xeon)."]}}